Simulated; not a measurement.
{"formula": "C12H22Se2Si2", "space_group": "P-1", "property": "relaxed structure and formation energy", "method": {"name": "r²SCAN+rVV10", "program": "dft", "known_error": "On molecular and organic crystals with hydrogen in our tests, none with a Hubbard U, it put 14 formation energies 0.1 eV per atom below their measured enthalpies, and made volumes 5% too small, on average. Its competing phases and elements may have used any of our builds. Put on one zero, their energies agreed within 0.13 meV per atom in nine of ten, but about one magnetic run in fifty ended in another state."}, "notes": ["The hull is built from a list of measured and predicted phases of these elements, in the same method. Most of those were relaxed by a learned potential and then loosely by DFT, which in a few left the potential's cell as it was.", "The formation energy leaves out zero-point energy, which matters with so much hydrogen.", "The cohesive energy is relative to free atoms, and not to free molecules.", "An organic compound can lie far above the hull and still keep, since its bonds change only over high barriers.", "The groups are judged by their atoms' distances, and leave out bonds to metals.", "A label such as C1 counts that element's sites, in the structure's order.", "Our list of phases has no other structure of this formula, so none was compared.", "In a crystal of molecules, the gap in r²SCAN+rVV10 was typically 35 to 45% narrower than by G₀W₀ in our tests."], "values": {"formation_energy_eV_per_atom": -0.148, "energy_above_hull_meV_per_atom": 96, "cohesive_energy_eV_per_atom": 4.33, "band_gap_eV": 3.68, "gap_is_direct": false, "least_direct_gap_eV": 3.79, "density_g_per_cm3": 1.58, "volume_Å3_per_atom": 10.55, "magnetic_order": "none", "covalent_groups_of_non_metals_per_formula_unit": {"C12H22Se2Si2": 1}, "dimensions_of_bonding": 0, "is_polar": false, "nearest_neighbours_Å": {"C–H": 1.08, "C–C": 1.39, "Si–C": 1.86, "C–Se": 1.93}, "neighbours": {"Si": "3 C at 1.86 Å and 1 Se at 2.32 Å [SiC₃Se tetrahedron, angles 106 to 113°]", "C1": "2 C at 1.39 Å (120° apart) and 1 Se at 1.93 Å", "C2 and C4": "1 H at 1.08 Å and 2 C at 1.39 Å (C–C–C 120°)", "C3, C5 and C6": "3 H at 1.09 to 1.10 Å and 1 Si at 1.86 Å", "H1, H2, H3, H4, H5, H6, H7, H8, H9, H10 and H11": "1 C at 1.08 to 1.10 Å", "Se": "1 C at 1.93 Å and 1 Si at 2.32 Å (C–Se–Si 95°)"}, "lowest_mixture_of_other_formulas": [{"formula": "CH4", "space_group": "I-43m", "share_of_atoms": 0.724, "formation_energy_eV_per_atom": -0.258, "structure_is_from": "the Materials Project"}, {"formula": "C", "share_of_atoms": 0.145}, {"formula": "SiSe2", "space_group": "P2_1/c", "share_of_atoms": 0.079, "formation_energy_eV_per_atom": -0.504, "structure_is_by_analogy": true}, {"formula": "SiC", "space_group": "P6_3mc", "share_of_atoms": 0.053, "formation_energy_eV_per_atom": -0.324, "structure_is_from": "the Materials Project"}], "energy_above_that_mixture_meV_per_atom": 96}, "measured": ["Measured at 200 K: a = 6.184 Å, b = 7.070 Å, c = 10.345 Å, α = 70.87°, β = 88.27° and γ = 85.68° (Wallbank et al., Organometallics, 2004; COD 4061207). The relaxed volume is 5.9% smaller. In the measured cell, the relaxed fractional coordinates put every atom but H within 0.30 Å of its measured place, and every H within 0.46 Å. A measured place of H is often rough, above all where it was found with X-rays, which hardly see H and put it too near the atom that it is bonded to.", "Measured: volume 11.21 Å³/atom (200 K, diffraction)."], "structure": {"cell": {"a": 5.998, "b": 7.051, "c": 10.027, "alpha": 71.2, "beta": 89.48, "gamma": 87.28}, "sites": [["Si", "2i", 0.1323, 0.1717, 0.2158], ["C", "2i", 0.0965, 0.491, 0.3746], ["C", "2i", 0.1218, 0.4316, 0.6254], ["C", "2i", 0.1782, 0.8292, 0.7842], ["C", "2i", 0.2173, 0.4221, 0.5006], ["C", "2i", 0.2468, 0.125, 0.0554], ["C", "2i", 0.2521, -0.0077, 0.3821], ["H", "2i", 0.2312, 0.98, 0.7731], ["H", "2i", 0.1626, 0.2273, 0.9617], ["H", "2i", 0.2186, 0.3798, 0.7223], ["H", "2i", 0.2453, 0.7264, 0.8835], ["H", "2i", 0.2517, 0.7836, 0.6986], ["H", "2i", 0.2019, 0.0383, 0.4725], ["H", "2i", 0.1925, 0.8421, 0.3993], ["H", "2i", 0.2155, -0.0288, 0.0602], ["H", "2i", 0.3871, 0.3618, 0.5011], ["H", "2i", 0.4262, 0.1441, 0.0448], ["H", "2i", 0.4341, -0.0152, 0.3787], ["Se", "2i", 0.2368, 0.4901, 0.2009]], "relaxed_in": "r²SCAN+rVV10", "before_relaxation": {"source": "a measured one from the Crystallography Open Database", "space_group": "P-1", "cell": {"a": 6.184, "b": 7.07, "c": 10.345, "alpha": 70.87, "beta": 88.27, "gamma": 85.68}, "sites": [["Si", "2i", 0.1519, 0.1907, 0.2113], ["C", "2i", 0.0989, 0.4979, 0.3776], ["C", "2i", 0.1154, 0.4282, 0.6206], ["C", "2i", 0.1488, 0.8171, 0.7868], ["C", "2i", 0.2132, 0.4243, 0.4993], ["C", "2i", 0.2691, 0.1617, 0.0512], ["C", "2i", 0.2737, 0, 0.366], ["H", "2i", 0.1864, 0.9516, 0.7817], ["H", "2i", 0.1891, 0.2539, 0.9726], ["H", "2i", 0.1955, 0.38, 0.7033], ["H", "2i", 0.209, 0.7185, 0.8706], ["H", "2i", 0.2092, 0.7854, 0.707], ["H", "2i", 0.2184, 0.0286, 0.448], ["H", "2i", 0.2351, 0.8663, 0.37], ["H", "2i", 0.2584, 0.0233, 0.0528], ["H", "2i", 0.359, 0.3711, 0.4994], ["H", "2i", 0.4218, 0.1924, 0.0436], ["H", "2i", 0.4318, 0.0046, 0.3617], ["Se", "2i", 0.2397, 0.5024, 0.2076]]}}, "notes_on_the_results": {"notes": ["DFT reaches this structure both by itself and after a learned potential has taken the relaxation's first steps. No distortion of lower symmetry was looked for, except any that an order of spins or orbitals brings, so the crystal may be unstable against one.", "Its volume ends 6% smaller than in the measured structure from which it began. The calculation leaves out thermal and zero-point expansion.", "The strongest bonds, judged by their lengths, form separate Si₂C₁₂H₂₂Se₂ groups, and the shortest contact between those is H–H at 2.32 Å. Between atoms other than H it is C–C at 3.61 Å.", "The formation energy is relative to diamond Si, graphite, H₂ molecules and trigonal Se.", "The SiSe₂ in the mixture lies 15 meV per atom below a measured form, which is in space group Ibam (COD 2107125).", "No moments survive from a start with parallel spins.", "The band gap is indirect, from Γ to a point near k = (0.45, 0.38, −0.29). The least direct gap lies at the zone-boundary point k = (0, 0.5, 0). Here k is in the reciprocal axes of the conventional cell."]}, "run_times": {"relaxation_and_ground_state": ["The learned potential PET-MAD, first guess at the structure, which DFT may not use (38 atoms): 25 s on 4 vCPUs (AMD EPYC).", "r²SCAN+rVV10 single point, 2 runs (38 atoms, 24 k-points, spin-polarised): 10 s each on 16 vCPUs (AMD EPYC).", "r²SCAN+rVV10 relaxation, 4 runs (38 atoms): from 11 s (18 k-points, 6 steps) to 21 s (24 k-points, 11 steps) on 16 vCPUs (AMD EPYC), summing to 62 s.", "r²SCAN+rVV10 single point with band energies, 3 runs (38 atoms, 24 k-points): from 8 s (bands at 15 k-points) to 12 s (bands at 105 k-points) on 16 vCPUs (AMD EPYC), summing to 31 s.", "Together these used 32 vCPU-minutes."]}}